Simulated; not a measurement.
{"formula": "Cu2ZnSiSe4", "space_group": "I-4", "property": "infrared spectrum", "method": {"name": "r²SCAN, from the harmonic vibrations at Γ and the Born charges", "program": "dft", "known_error": "In our tests of r²SCAN on 200 measured infrared and Raman lines of 41 crystals, half of the frequencies were within 1.6% and nine in ten within 7%, soft ones worst, but no intensity was compared with a measurement."}, "notes": ["By symmetry, the optical modes are 3A, seen in Raman spectra alone; and 6B + 6E, seen in both Raman and infrared spectra.", "Only a few kinds of bond are examined in naming a mode's motion, so it may also stretch others.", "The lines are at their harmonic, transverse frequencies. Stability away from Γ wasn't calculated. Intensities are areas, averaged over directions and for a mole of the formula as it's written. A relative one has the largest as 100, and is null where symmetry forbids the line. Brackets give the direction of the field that is absorbed. Only the main shares of the kinetic energy are given.", "The remaining notes are on the crystal's structure and ground state.", "r²SCAN puts Cu's and Ag's filled d levels too high, so such a compound's gap is typically 0.6 to 1.1 eV too narrow, and can close."], "structure": {"cell": {"a": 5.56, "c": 10.938}, "sites": [["Cu", "2a", 0, 0, 0], ["Cu", "2c", 0, 0.5, 0.25], ["Zn", "2b", 0, 0, 0.5], ["Si", "2d", 0, 0.5, 0.75], ["Se", "8g", 0.2368, 0.2553, 0.8709]], "relaxed_in": "r²SCAN", "starting_structure": "a calculated one from the Materials Project"}, "values": {"infrared_active_lines": 12, "strongest_line_cm-1": 383, "its_intensity_km_per_mol": 698, "total_intensity_km_per_mol": 1509, "highest_polar_longitudinal_frequency_cm-1": 405, "lines": [{"frequency_cm-1": 62, "symmetry": "E (⊥ c)", "relative_intensity": 0, "raman_active": true, "kinetic_energy": "Cu 52%, Se 38%"}, {"frequency_cm-1": 81, "symmetry": "B (∥ c)", "relative_intensity": 0, "raman_active": true, "kinetic_energy": "Cu 37%, Zn 34%, Se 28%"}, {"frequency_cm-1": 98, "symmetry": "B (∥ c)", "relative_intensity": 0, "raman_active": true, "kinetic_energy": "Cu 67%, Se 25%"}, {"frequency_cm-1": 104, "symmetry": "E (⊥ c)", "relative_intensity": 2, "raman_active": true, "kinetic_energy": "Se 39%, Cu 27%, Zn 27%"}, {"frequency_cm-1": 153, "symmetry": "E (⊥ c)", "relative_intensity": 12, "raman_active": true, "kinetic_energy": "Cu 60%, Se 27%", "motion": "stretches Cu–Se"}, {"frequency_cm-1": 175, "symmetry": "B (∥ c)", "relative_intensity": 12, "raman_active": true, "kinetic_energy": "Cu 37%, Se 33%, Zn 27%", "motion": "stretches Cu–Se"}, {"frequency_cm-1": 180, "symmetry": "A", "relative_intensity": null, "raman_active": true, "kinetic_energy": "Se 100%"}, {"frequency_cm-1": 183, "symmetry": "A", "relative_intensity": null, "raman_active": true, "kinetic_energy": "Se 100%"}, {"frequency_cm-1": 188, "symmetry": "B (∥ c)", "relative_intensity": 7, "raman_active": true, "kinetic_energy": "Se 69%, Cu 27%", "motion": "stretches Cu–Se"}, {"frequency_cm-1": 193, "symmetry": "E (⊥ c)", "relative_intensity": 2, "raman_active": true, "kinetic_energy": "Se 64%, Cu 35%", "motion": "stretches Cu–Se"}, {"frequency_cm-1": 213, "symmetry": "A", "relative_intensity": null, "raman_active": true, "kinetic_energy": "Se 100%"}, {"frequency_cm-1": 215, "symmetry": "E (⊥ c)", "relative_intensity": 26, "raman_active": true, "kinetic_energy": "Se 58%, Zn 40%"}, {"frequency_cm-1": 230, "symmetry": "B (∥ c)", "relative_intensity": 7, "raman_active": true, "kinetic_energy": "Se 70%, Zn 23%"}, {"frequency_cm-1": 383, "symmetry": "E (⊥ c)", "relative_intensity": 100, "raman_active": true, "kinetic_energy": "Si 84%, Se 16%", "motion": "stretches Si–Se"}, {"frequency_cm-1": 389, "symmetry": "B (∥ c)", "relative_intensity": 48, "raman_active": true, "kinetic_energy": "Si 84%, Se 15%", "motion": "stretches Si–Se"}]}, "ground_state": {"method": "r²SCAN", "program": "dft", "energy_above_hull_meV_per_atom": 0, "magnetic_order": "none"}, "notes_on_the_results": {"notes": ["The Born charges, as means over directions and each element's atoms, are 0.85 for Cu, 2.15 for Zn, 2.72 for Si and −1.64 for Se. A line's dipole needn't follow from the mean Born charges, since their principal values run from −2.51 to −1.03 for Se."]}, "run_times": {"this_property": ["r²SCAN DFPT Γ-point phonons, permittivity and Born charges with their ground state (8 atoms, 128 k-points, 432-point k-mesh for the density and further k-points of its own for the field's response): 71 s on 16 vCPUs (AMD EPYC)."]}}